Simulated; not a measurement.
{"formula": "Ba2Bi2CuMgF14", "space_group": "C2/c", "property": "relaxed structure and formation energy", "method": {"name": "r²SCAN+U (U = 3 eV on Cu)", "program": "dft", "known_error": "On oxides, oxysalts and halides of mono- and divalent Cu in our tests, each left out of the fit of its elements' energies, it missed measured formation enthalpies by 0.02 eV per atom on average. Its competing phases and elements may have used any of our builds. Put on one zero, their energies agreed within 0.13 meV per atom in nine of ten, but about one magnetic run in fifty ended in another state."}, "notes": ["The values with spin–orbit coupling rest on a further run, with no atom moved and the spins started along c. All the others leave it out. In our tests on four compounds of Pb, formation energies lay 0.12 eV per atom below measured enthalpies on average without the coupling, and 0.03 below with it.", "The hull is built from a list of measured and predicted phases of these elements, in the same method. Most of those were relaxed by a learned potential and then loosely by DFT, which in a few left the potential's cell as it was.", "The energies of the metals with a U, and of O₂, F₂ and Cl₂, each have a shift that is fitted to measured formation enthalpies.", "A label such as F1 counts that element's sites, in the structure's order.", "Our list of phases has no other structure of this formula, so none was compared.", "The relaxed crystal is itself among the listed phases, one from the Materials Project.", "In our tests on five chlorides and bromides, the gap in r²SCAN with a U was up to 1.5 eV too narrow. We have tested no fluoride, whose gap may be several eV too narrow.", "r²SCAN+U can choose the wrong magnetic order, or give one to a crystal that really has none.", "Where Cu is beyond divalent, the gap and the moments can be false: r²SCAN with a U gave both to LaCuO₃, whose films are paramagnetic metals (Wang et al., arXiv:2504.07369, 2025)."], "caution": "Some of these results are doubtful; see the notes after them.", "structure": {"cell": {"a": 14.325, "b": 5.152, "c": 16.393, "beta": 91.51}, "sites": [["Ba", "8f", 0.1821, 0.4189, 0.3687], ["Bi", "8f", 0.1062, 0.4585, 0.1206], ["Cu", "4a", 0, 0, 0], ["Mg", "4e", 0, 0.9478, 0.25], ["F", "8f", 0.0185, 0.3273, 0.8272], ["F", "8f", 0.0295, 0.1412, 0.395], ["F", "8f", 0.0718, 0.3126, 0.9828], ["F", "8f", 0.1025, 0.1785, 0.2365], ["F", "8f", 0.1399, 0.1751, 0.5565], ["F", "8f", 0.1764, 0.3223, 0.7204], ["F", "8f", 0.2432, 0.1059, 0.9012]], "relaxed_in": "r²SCAN+U (U = 3 eV on Cu)", "before_relaxation": {"source": "a calculated one from the Materials Project", "space_group": "C2/c", "cell": {"a": 14.597, "b": 5.357, "c": 16.146, "beta": 90.02}, "sites": [["Ba", "8f", 0.1808, 0.3981, 0.3725], ["Bi", "8f", 0.1082, 0.4465, 0.1224], ["Cu", "4a", 0, 0, 0], ["Mg", "4e", 0, 0.9375, 0.25], ["F", "8f", 0.0172, 0.3367, 0.8284], ["F", "8f", 0.024, 0.1286, 0.3912], ["F", "8f", 0.075, 0.2982, 0.9852], ["F", "8f", 0.1029, 0.167, 0.2374], ["F", "8f", 0.1483, 0.2203, 0.5447], ["F", "8f", 0.1782, 0.3257, 0.7194], ["F", "8f", 0.2454, 0.1485, 0.8979]]}}, "values": {"formation_energy_eV_per_atom": -3.134, "energy_above_hull_meV_per_atom": 64, "band_gap_eV": 3.08, "gap_is_direct": false, "least_direct_gap_eV": 3.1, "density_g_per_cm3": 5.75, "volume_Å3_per_atom": 15.12, "magnetic_order": "ferromagnetic", "kind_of_order_is_decided_in_this_method": false, "net_moment_μB_per_formula_unit": 1.0, "formation_energy_with_spin_orbit_eV_per_atom": -3.075, "band_gap_with_spin_orbit_eV": 3.06, "dimensions_of_bonding": 3, "is_polar": false, "nearest_neighbours_Å": {"Mg–F": 1.91, "Cu–F": 1.93, "Bi–F": 2.21, "Ba–F": 2.65}, "neighbours": {"Ba": "10 F (9 at 2.65 to 2.89 and 1 at 3.39 Å) [1 more F at 3.82 Å]", "Bi": "7 F at 2.21 to 2.55 Å", "Cu": "6 F (2 at 1.93, 2 at 1.94 and 2 at 2.36 Å) [CuF₆ octahedron, uneven bonds, angles 86 to 94°]", "Mg": "6 F (4 at 1.91 and 2 at 2.60 Å) [2 more F at 2.94 Å]", "F1 and F4": "1 Mg at 1.91 Å, 1 Bi at 2.28 to 2.39 Å and 1 Ba at 2.72 to 2.75 Å", "F2": "1 Cu at 1.93 Å, 1 Bi at 2.55 Å, 1 Mg at 2.60 Å and 1 Ba at 2.66 Å", "F3": "1 Cu at 1.94 Å, 1 Bi at 2.42 Å (Cu–F–Bi 103°) and 1 Ba at 2.84 Å", "F5": "1 Bi at 2.22 Å, 1 Cu at 2.36 Å (Bi–F–Cu 108°) and 2 Ba at 2.84 and 3.39 Å", "F6 and F7": "1 Bi at 2.21 to 2.22 Å and 2 Ba at 2.65 to 2.89 Å"}, "shortest_distances_of_other_pairs_Å": {"Bi–Cu": 3.41, "Bi–Mg": 3.65, "Ba–Bi": 3.85}, "lowest_mixture_of_other_formulas": [{"formula": "Ba4Bi3F17", "space_group": "P1", "share_of_atoms": 0.6, "formation_energy_eV_per_atom": -3.461, "structure_is_from": "the Materials Project"}, {"formula": "CuF2", "space_group": "P2_1/c", "share_of_atoms": 0.15, "formation_energy_eV_per_atom": -1.878, "structure_is_from": "the Materials Project"}, {"formula": "MgF2", "space_group": "P4_2/mnm", "share_of_atoms": 0.15, "formation_energy_eV_per_atom": -3.849, "structure_is_from": "the Materials Project"}, {"formula": "BiF3", "space_group": "Pnma", "share_of_atoms": 0.1, "formation_energy_eV_per_atom": -2.628, "structure_is_from": "the Materials Project"}], "energy_above_that_mixture_meV_per_atom": 64}, "notes_on_the_results": {"notes": ["DFT reaches this structure both by itself and after a learned potential has taken the relaxation's first steps. No distortion of lower symmetry was looked for, except any that an order of spins or orbitals brings, so the crystal may be unstable against one.", "The lowest orders that were compared lie within 1 meV per magnetic atom of each other, so in this method the crystal would order only below about 10 K, if at all, unless other pairs of spins couple more strongly.", "Through its 10 F, Ba shares a face with 1 Bi, edges with 1 Ba, 3 Bi, 1 Cu and 1 Mg, and corners with 4 Ba, 1 Bi, 2 Cu and 1 Mg. Through its 7 F, Bi shares a face with 1 Ba, edges with 3 Ba, 1 Cu and 1 Mg, and corners with 1 Ba, 1 Cu and 1 Mg. Through its 6 F, Cu shares edges with 2 Ba and 2 Bi, and corners with 4 Ba, 2 Bi and 2 Mg. Through its 6 F, Mg shares edges with 2 Ba and 2 Bi, and corners with 2 Ba, 2 Bi and 2 Cu.", "The formation energy is relative to bcc Ba, rhombohedral Bi, Cu's fitted energy, hcp Mg and F₂'s fitted energy.", "The magnetic order is undecided, since the lowest states are too close to rank with confidence.", "Occupations of the d shells' natural orbitals, out of 1 for each spin, with U = 3 eV on Cu: Cu, majority 1.00 × 3, 0.99 × 2 and minority 1.00 × 3, 0.99, 0.21.", "The electrons with a U may settle in several states, and this is the lowest that a search found in this cell.", "The band gap is indirect, from the zone-boundary point k = (0.5, 0.5, −0.5) to the zone-boundary point k = (1, 0, 0). Both edges of the gap belong to the minority spin. The least direct gap within one spin lies at the zone-boundary point k = (0.5, 0.5, 0). Here k is in the reciprocal axes of the conventional cell."]}, "run_times": {"relaxation_and_ground_state": ["The learned potential PET-MAD, first guess at the structure, which DFT may not use (40 atoms): 17 s on 4 vCPUs (AMD EPYC).", "r²SCAN+U single point, 24 runs: from 7 s (40 atoms, 25 k-points, light settings) to 81 s (40 atoms, 80 k-points, spin-polarised) on 16 vCPUs (AMD EPYC), summing to 13 min.", "r²SCAN+U search for the lowest filling of the orbitals, 3 runs (40 atoms, 5 k-points, spin-polarised, light settings): 39 s to 3.6 min each on 4 vCPUs (AMD EPYC), summing to 7.7 min.", "r²SCAN+U relaxation, 2 runs (40 atoms, spin-polarised, 7 steps): 30 s (12 k-points) and 57 s (24 k-points) on 16 vCPUs (AMD EPYC).", "r²SCAN+U single point with band energies, 3 runs (40 atoms, spin-polarised): from 26 s (15 k-points, bands at 16 k-points) to 74 s (80 k-points, bands at 36 k-points) on 16 vCPUs (AMD EPYC), summing to 2.9 min.", "r²SCAN+U+SOC single point with band energies (40 atoms, 15 k-points, bands at 16 k-points): 67 s on 16 vCPUs (AMD EPYC).", "Together these used 5.4 vCPU-hours."]}}